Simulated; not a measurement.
{"formula": "RbHg5Br11", "space_group": "C2/m", "property": "Bader charges", "method": {"name": "r²SCAN+rVV10, with Bader's analysis of the density", "program": "our DFT code", "known_error": "In our tests on over 100 crystals, our DFT code's and VASP's mean charges of an element differed by 0.01 e in the median, and by about 0.3 e at most, in perchlorates, where our DFT code's match a calculation with all the electrons."}, "notes": ["Sites are numbered by element in the order of the structure's list, and are given only where an element's atoms differ by 0.05 e or more.", "A Bader charge is not an oxidation state: in a salt it's usually smaller, and in an alloy it also counts how the atoms share the space.", "Our own script averages the atoms' charges, and gives any maximum of the density on a bond between two like atoms of a non-metal or metalloid to those atoms.", "The values leave out spin–orbit coupling.", "The remaining notes are on the crystal's structure and ground state.", "The gap of a halide in r²SCAN+rVV10 is typically 25 to 35% too narrow, by our tests."], "values": {"mean_charges_e": {"Rb": 0.87, "Hg": 0.71, "Br": -0.4}, "charges_of_unlike_sites_e": {"Br1": -0.64, "Br2": -0.37, "Br3": -0.39, "Br4": -0.37}, "mean_basin_volumes_Å3": {"Rb": 29.3, "Hg": 23.7, "Br": 35.1}}, "structure": {"cell": {"a": 12.069, "b": 14.843, "c": 6.799, "beta": 118.24}, "sites": [["Rb", "2a", 0, 0, 0], ["Hg", "2b", 0, 0.5, 0], ["Hg", "8j", 0.1855, 0.1668, 0.6836], ["Br", "2c", 0, 0, 0.5], ["Br", "4i", 0.3526, 0, 0.5971], ["Br", "8j", 0.0757, 0.2214, 0.2935], ["Br", "8j", 0.2037, 0.3768, 0.9198]], "relaxed_in": "r²SCAN+rVV10", "starting_structure": "a calculated one from the Alexandria database"}, "ground_state": {"method": "r²SCAN+rVV10", "program": "our DFT code", "energy_above_hull_meV_per_atom": 1, "magnetic_order": "none"}, "run_times": {"this_property": ["Our DFT code, r²SCAN+rVV10 single point with Bader charges (17 atoms, 72 k-points): 23 s on 16 vCPUs (Intel Xeon)."]}}